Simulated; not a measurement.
{"material": "amorphous Al₀.₈Si₀.₂O₁.₆ on SiGe", "family": "amorphous insulators on silicon, germanium and other cubic channels", "design": {"channel": "SiGe", "host": "Al", "guest": "Si", "share": 0.2, "nitrogen": 0}, "what": "one cell of amorphous Al₀.₈Si₀.₂O₁.₆", "formula": "Al36O72Si9", "method": "Quenched from the melt with the learned potential PET-MAD, which also gave the vibrations, and relaxed with its cell in r²SCAN (our DFT code). The gap with vibrations is from one snapshot, so its difference from the gap at rest is noisy. A gap is at Γ. It passes over one filled level for every 20 anions, and up to as many empty ones that are spread over fewer than ten atoms. Our DFT code is version 0.2.0, and VASP is version 6.6.1, in our patched build r10. PET-MAD gives forces in two ways, as the gradient of its energy and by a quicker direct prediction, which needn't agree with it. This cell was quenched with the gradient, and the glasses in the method's own check against measurements with the direct forces. The optical permittivity is from r²SCAN in VASP.", "check_against_measurements": {"summary": "This method failed its check, against internal photoemission from one group on 12 channels and photoemission from seven groups on silicon. Between channels, a change in the insulator's conduction edge over the channel's valence edge was 0.68 eV off (root mean square), where 0.5 was allowed and predicting no change gives 0.70. A change of insulator was 0.69 eV off for electrons, against 0.64, and 0.87 for holes, against 0.92. Without silica, both were about twice as far off as predicting no change. Against internal photoemission, the conduction edges of insulators other than silica lay 0.5 eV too low on silicon, on average, and 0.5 eV too high on germanium. Barriers for holes were 0.7 eV too high on average, and Al₂O₃'s and HfO₂'s on silicon 0.9 to 2.3 eV too high. Nine of the alloy channels weren't compared, SiGe among them. The channel's gap, which the barrier for electrons subtracts, is unchecked, as are the density, the permittivity and the bonds.", "properties": {}}, "caveats": ["By our own rule, a cell is partly crystallised if its cations' strongest Bragg peak is over half a perfect crystal's. Glassy ones have 0.15 to 0.4 of it, and some lie between.", "The hybrid's gaps of these glasses can miss those of real films by about 2 eV either way. Silica's is 9.9 eV against a measured 8.9 (Afanas'ev and Stesmans, 2000)."], "quench_ps": 14.1, "partly_crystallised": false, "density_g_cm3": 2.522, "optical_permittivity_zz": 2.4, "gap_ev": {"r2scan": 4.199, "hse06": 5.312, "dielectric_dependent_pbe0": 7.732, "dielectric_dependent_pbe0_with_vibrations": 7.494}, "cations": {"Al": {"anions_around": 4.222, "median_bond_angstrom": 1.793}, "Si": {"anions_around": 4.0, "median_bond_angstrom": 1.63}}, "largest_force_left_ev_angstrom": 0.024, "structure_from_learned_potential": {"lattice_angstrom": [[11.652, 0.0, 0.0], [0.0, 11.652, 0.0], [0.0, 0.0, 11.652]], "sites_fractional": [["O", 0.2136, 0.9147, 0.8487], ["O", 0.846, 0.3936, 0.4569], ["O", 0.3089, 0.3666, 0.554], ["O", 0.2361, 0.1343, 0.5121], ["Al", 0.1856, 0.8845, 0.3194], ["Al", 0.7785, 0.0575, 0.5062], ["Al", 0.2697, 0.7887, 0.7975], ["Al", 0.5433, 0.6224, 0.4925], ["O", 0.2152, 0.2859, 0.3288], ["O", 0.928, 0.43, 0.8482], ["O", 0.7696, 0.7579, 0.2447], ["Al", 0.7646, 0.8136, 0.1106], ["Si", 0.351, 0.4904, 0.6099], ["O", 0.4234, 0.7743, 0.8213], ["Al", 0.8336, 0.3605, 0.1782], ["Al", 0.5306, 0.1923, 0.4377], ["Al", 0.3978, 0.6816, 0.9407], ["O", 0.1284, 0.4767, 0.3575], ["O", 0.0429, 0.8705, 0.2676], ["Al", 0.7661, 0.7746, 0.3867], ["O", 0.6303, 0.75, 0.4548], ["Al", 0.5217, 0.8921, 0.8239], ["O", 0.0734, 0.0302, 0.4084], ["Al", 0.5227, 0.8515, 0.4888], ["O", 0.4156, 0.1573, 0.3475], ["O", 0.8364, 0.6458, 0.4472], ["Al", 0.5144, 0.5041, 0.7917], ["Si", 0.3651, 0.8001, 0.1534], ["O", 0.4309, 0.6891, 0.0922], ["O", 0.4638, 0.5435, 0.9389], ["O", 0.3079, 0.4994, 0.1113], ["O", 0.4799, 0.0904, 0.1462], ["O", 0.7469, 0.7026, 0.0022], ["Al", 0.8963, 0.2613, 0.4889], ["O", 0.2255, 0.7734, 0.6577], ["O", 0.4047, 0.4726, 0.3714], ["O", 0.2546, 0.6668, 0.8915], ["O", 0.779, 0.7415, 0.6398], ["O", 0.9158, 0.8218, 0.0581], ["Al", 0.0014, 0.9224, 0.1292], ["Al", 0.4242, 0.0155, 0.2795], ["Al", 0.0195, 0.4393, 0.0042], ["O", 0.7906, 0.9958, 0.6558], ["Si", 0.2267, 0.9546, 0.9801], ["O", 0.467, 0.8869, 0.1911], ["O", 0.4641, 0.9515, 0.4068], ["O", 0.506, 0.9436, 0.9577], ["O", 0.4537, 0.0108, 0.7475], ["Al", 0.9035, 0.6825, 0.9957], ["O", 0.1131, 0.9766, 0.0502], ["Al", 0.8377, 0.3115, 0.9052], ["Al", 0.7934, 0.1358, 0.7244], ["Si", 0.5336, 0.437, 0.3279], ["O", 0.9565, 0.2863, 0.2631], ["O", 0.5402, 0.4641, 0.1918], ["O", 0.3171, 0.2822, 0.0682], ["O", 0.4863, 0.53, 0.6063], ["O", 0.631, 0.0909, 0.4954], ["Al", 0.2663, 0.1497, 0.36], ["Al", 0.2083, 0.5337, 0.8357], ["O", 0.8978, 0.3531, 0.0393], ["Al", 0.2814, 0.7196, 0.5231], ["O", 0.8096, 0.1919, 0.5886], ["Al", 0.8629, 0.1619, 0.2452], ["O", 0.5815, 0.9107, 0.6171], ["O", 0.8782, 0.6554, 0.842], ["O", 0.6221, 0.53, 0.3987], ["O", 0.9196, 0.0296, 0.2027], ["Al", 0.5496, 0.0705, 0.635], ["O", 0.7537, 0.2356, 0.1846], ["O", 0.636, 0.1536, 0.7468], ["O", 0.3007, 0.8503, 0.0396], ["Al", 0.7169, 0.8682, 0.6753], ["Al", 0.7887, 0.5058, 0.3828], ["O", 0.087, 0.9925, 0.6227], ["O", 0.1121, 0.3798, 0.1254], ["Al", 0.0878, 0.3596, 0.2763], ["O", 0.8987, 0.5529, 0.6461], ["O", 0.3062, 0.0724, 0.9672], ["O", 0.461, 0.1819, 0.5761], ["O", 0.1734, 0.4266, 0.938], ["O", 0.2881, 0.1938, 0.7469], ["Al", 0.107, 0.8489, 0.5874], ["Al", 0.3199, 0.2219, 0.6085], ["Si", 0.0982, 0.0952, 0.5306], ["Al", 0.3695, 0.1062, 0.8291], ["Al", 0.2607, 0.43, 0.4042], ["Al", 0.5578, 0.9688, 0.09], ["O", 0.0319, 0.2149, 0.5382], ["O", 0.5778, 0.3171, 0.3764], ["O", 0.8708, 0.1869, 0.8349], ["Si", 0.9485, 0.5475, 0.7754], ["Al", 0.7206, 0.691, 0.8502], ["O", 0.4822, 0.1898, 0.911], ["O", 0.8068, 0.4902, 0.2381], ["Al", 0.4047, 0.1679, 0.0441], ["O", 0.1911, 0.823, 0.4586], ["O", 0.6656, 0.8337, 0.8131], ["O", 0.5214, 0.3578, 0.7682], ["O", 0.6977, 0.9423, 0.1071], ["O", 0.277, 0.7801, 0.2542], ["Al", 0.4516, 0.5301, 0.0958], ["Si", 0.2379, 0.393, 0.0637], ["O", 0.9934, 0.7559, 0.5786], ["O", 0.6875, 0.3113, 0.9095], ["O", 0.4301, 0.7307, 0.5087], ["Si", 0.8838, 0.6739, 0.5791], ["O", 0.3309, 0.5009, 0.7477], ["O", 0.0008, 0.5817, 0.0297], ["Al", 0.9471, 0.9733, 0.3454], ["Si", 0.5856, 0.2573, 0.836], ["O", 0.8274, 0.9139, 0.4292], ["O", 0.0836, 0.5685, 0.7678], ["O", 0.6317, 0.5921, 0.7911], ["O", 0.269, 0.5697, 0.5294], ["O", 0.2655, 0.015, 0.284], ["O", 0.8615, 0.1254, 0.3942]]}, "structure_after_r2scan": {"lattice_angstrom": [[11.609, -0.047, -0.001], [-0.047, 11.267, 0.008], [-0.001, 0.008, 11.961]], "sites_fractional": [["O", 0.2036, 0.9093, 0.8552], ["O", 0.8359, 0.3953, 0.4571], ["O", 0.3121, 0.3668, 0.5516], ["O", 0.2368, 0.1312, 0.5186], ["Al", 0.188, 0.862, 0.3139], ["Al", 0.7902, 0.057, 0.5174], ["Al", 0.2665, 0.7878, 0.7945], ["Al", 0.5391, 0.6282, 0.4724], ["O", 0.2026, 0.2794, 0.3289], ["O", 0.9297, 0.4267, 0.8523], ["O", 0.7857, 0.7641, 0.2476], ["Al", 0.7705, 0.8161, 0.1158], ["Si", 0.3559, 0.4959, 0.6039], ["O", 0.4185, 0.773, 0.8275], ["Al", 0.8297, 0.3659, 0.1754], ["Al", 0.5254, 0.1625, 0.4326], ["Al", 0.3864, 0.6819, 0.9478], ["O", 0.134, 0.4837, 0.3523], ["O", 0.0444, 0.8735, 0.2721], ["Al", 0.777, 0.7777, 0.3859], ["O", 0.634, 0.7561, 0.4396], ["Al", 0.5219, 0.8897, 0.8361], ["O", 0.0839, 0.0614, 0.398], ["Al", 0.5338, 0.8676, 0.4715], ["O", 0.3941, 0.1603, 0.3491], ["O", 0.8368, 0.6423, 0.448], ["Al", 0.5032, 0.5009, 0.806], ["Si", 0.365, 0.7924, 0.1531], ["O", 0.4378, 0.6854, 0.092], ["O", 0.4481, 0.5341, 0.9442], ["O", 0.3001, 0.5058, 0.1134], ["O", 0.4787, 0.0956, 0.1449], ["O", 0.7513, 0.7065, 0.004], ["Al", 0.8989, 0.2696, 0.4978], ["O", 0.2297, 0.7887, 0.6539], ["O", 0.4018, 0.4669, 0.367], ["O", 0.2482, 0.6628, 0.8863], ["O", 0.7685, 0.7306, 0.6333], ["O", 0.9198, 0.8299, 0.0603], ["Al", 0.0037, 0.9299, 0.1367], ["Al", 0.4205, 0.0254, 0.273], ["Al", 0.018, 0.4403, 0.0021], ["O", 0.789, 0.9872, 0.6619], ["Si", 0.2263, 0.9505, 0.9818], ["O", 0.4616, 0.8862, 0.1953], ["O", 0.5111, 0.9874, 0.3865], ["O", 0.5112, 0.9332, 0.9691], ["O", 0.4627, 0.0097, 0.7565], ["Al", 0.9075, 0.6907, 0.9905], ["O", 0.1202, 0.9795, 0.0599], ["Al", 0.8371, 0.308, 0.9107], ["Al", 0.8005, 0.1287, 0.732], ["Si", 0.5285, 0.4219, 0.3248], ["O", 0.9514, 0.2972, 0.2594], ["O", 0.5326, 0.4474, 0.1904], ["O", 0.3173, 0.2847, 0.0633], ["O", 0.4869, 0.5432, 0.5878], ["O", 0.646, 0.0991, 0.5122], ["Al", 0.2439, 0.1347, 0.3631], ["Al", 0.2094, 0.5256, 0.8283], ["O", 0.8934, 0.3562, 0.0405], ["Al", 0.2851, 0.7295, 0.5231], ["O", 0.8328, 0.1881, 0.603], ["Al", 0.8578, 0.1696, 0.2561], ["O", 0.5769, 0.908, 0.6087], ["O", 0.8774, 0.6575, 0.841], ["O", 0.6172, 0.5253, 0.3878], ["O", 0.9226, 0.0379, 0.2113], ["Al", 0.5586, 0.071, 0.6406], ["O", 0.7483, 0.2377, 0.1899], ["O", 0.6428, 0.1547, 0.7499], ["O", 0.3004, 0.8399, 0.0387], ["Al", 0.7069, 0.8589, 0.6727], ["Al", 0.7806, 0.5056, 0.3774], ["O", 0.0651, 0.9957, 0.6049], ["O", 0.1087, 0.3796, 0.122], ["Al", 0.086, 0.3658, 0.2721], ["O", 0.8929, 0.5424, 0.6511], ["O", 0.3107, 0.0686, 0.9637], ["O", 0.4593, 0.1643, 0.5719], ["O", 0.1726, 0.424, 0.9366], ["O", 0.2935, 0.1956, 0.7443], ["Al", 0.1009, 0.8476, 0.5836], ["Al", 0.3253, 0.2193, 0.6075], ["Si", 0.0965, 0.1093, 0.5287], ["Al", 0.3726, 0.1085, 0.8287], ["Al", 0.2595, 0.4201, 0.4004], ["Al", 0.5586, 0.9678, 0.0973], ["O", 0.0409, 0.2374, 0.5387], ["O", 0.5715, 0.2986, 0.374], ["O", 0.8696, 0.1766, 0.8474], ["Si", 0.9479, 0.5452, 0.7755], ["Al", 0.7177, 0.6888, 0.8582], ["O", 0.4849, 0.1911, 0.9111], ["O", 0.8027, 0.4975, 0.2369], ["Al", 0.407, 0.1698, 0.0399], ["O", 0.1845, 0.8225, 0.4566], ["O", 0.6625, 0.8314, 0.8109], ["O", 0.5216, 0.3556, 0.7652], ["O", 0.6991, 0.9461, 0.1164], ["O", 0.276, 0.7586, 0.2481], ["Al", 0.4472, 0.5218, 0.098], ["Si", 0.2339, 0.3956, 0.0616], ["O", 0.9902, 0.7471, 0.5858], ["O", 0.6873, 0.3165, 0.9109], ["O", 0.4284, 0.7496, 0.4802], ["Si", 0.8777, 0.6645, 0.58], ["O", 0.3395, 0.5025, 0.7421], ["O", 0.0054, 0.5884, 0.0238], ["Al", 0.9566, 0.9841, 0.3493], ["Si", 0.5892, 0.2582, 0.836], ["O", 0.8423, 0.9162, 0.4351], ["O", 0.084, 0.5632, 0.7626], ["O", 0.6234, 0.5881, 0.8073], ["O", 0.2674, 0.578, 0.5352], ["O", 0.2672, 0.9961, 0.2872], ["O", 0.8662, 0.1335, 0.4027]]}, "run_times": ["r²SCAN and HSE06 on the channel's crystal in our DFT code (8 atoms): 40 s on 16 vCPUs (AMD EPYC).", "melt and quench of the insulator on the channel with PET-MAD, 10 runs (247 atoms): 644 to 1,574 s each on 16 vCPUs (AMD EPYC, Intel Xeon).", "r²SCAN relaxation of the stack in our DFT code, 10 runs (247 atoms): 149 to 341 s each on 16 vCPUs (AMD EPYC, Intel Xeon).", "melt, quench and vibrations of the glass with PET-MAD, on its energy's gradient, 6 runs (117 atoms): 5,749 to 5,872 s each on 4 vCPUs (AMD EPYC).", "r²SCAN relaxation of the glass in our DFT code, 6 runs (117 atoms): 71 to 146 s each on 16 vCPUs (AMD EPYC).", "levels of the glass in our DFT code, once with HSE06 and twice with dielectric-dependent PBE0, 6 runs (117 atoms): 137 to 496 s each on 16 vCPUs (AMD EPYC, Intel Xeon)."]}